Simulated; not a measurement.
{"formula": "Mg3PdPt2In3", "space_group": "P-62m", "property": "electric field gradients and quadrupole couplings", "method": {"name": "r²SCAN", "program": "our DFT code", "known_error": "These runs use's own PAW data, which differ from the ground state's."}, "notes": ["The gradients are for atoms at rest. Vzz is the tensor's principal value of largest size. A coupling is the size of eQVzz/h, for the isotope's tabulated quadrupole moment Q (Stone, IAEA, INDC(NDS)-0833, 2021).", "Spin–orbit coupling is left out, which can move the gradients at and beside Pt and In. In our tests it moved some heavy elements' by next to nothing, and Bi's in Bi₂Se₃ by over half.", "We haven't compared a gradient at Pt with measurement, so the known error doesn't cover it."], "caution": "Some of these results are doubtful; see the notes after them.", "values": {"sites": {"Mg": {"Vzz_1e21_V_per_m2": -0.79, "asymmetry": 0.71, "isotope": "25Mg", "quadrupole_coupling_size_MHz": 3.82, "highest_NQR_line_MHz": 1.06}, "Pd": {"Vzz_1e21_V_per_m2": 5.25, "asymmetry": 0.0, "isotope": "105Pd", "quadrupole_coupling_size_MHz": 83.7, "highest_NQR_line_MHz": 25.1}, "Pt": {"Vzz_1e21_V_per_m2": 7.76, "asymmetry": 0.0, "Vzz_axis": "along c"}, "In": {"Vzz_1e21_V_per_m2": 8.11, "asymmetry": 0.59, "isotope": "115In", "quadrupole_coupling_size_MHz": 151, "highest_NQR_line_MHz": 24.5}}}, "structure": {"cell": {"a": 7.596, "c": 3.364}, "sites": [["Mg", "3f", 0.3906, 0, 0], ["Pd", "1a", 0, 0, 0], ["Pt", "2d", "1/3", "2/3", 0.5], ["In", "3g", 0.7183, 0, 0.5]], "relaxed_in": "r²SCAN", "starting_structure": "a calculated one from the Alexandria database"}, "ground_state": {"method": "r²SCAN", "program": "our DFT code", "energy_above_hull_meV_per_atom": 51, "magnetic_order": "none"}, "notes_on_the_results": {"notes": ["At Pt, a coarser mesh of k-points changes the gradient by 7%.", "By Löwdin's projections in our DFT code, Pt's d orbitals hold 9.33 electrons, and dxy + dx²−y² − (dxz + dyz)/2 − dz² is −0.11, with z along the axis of Vzz. These counts move charge from anions to cations, so they compare only between sites with like neighbours, and to about 0.03 electron. A positive imbalance makes Vzz more positive, but uneven p orbitals, which aren't counted, often outweigh it.", "The gradient at Pd and Pt is what is left of large parts that cancel. In our repeats of gradients over 0.3 × 10²¹ V/m² that passed our other checks, our DFT code's and VASP's sizes differed by over a quarter at 3 of 36 sites of Pd.", "At Mg, Pd and In, a coarser mesh of k-points may change the gradient by up to a quarter, or by 0.04 × 10²¹ V/m² where it is small."]}, "run_times": {"this_property": ["Our DFT code, r²SCAN single point with electric field gradients (9 atoms, 2,904 k-points): 85 s on 4 vCPUs (Intel Xeon).", "Our DFT code, r²SCAN single point with electric field gradients on a coarser k-mesh as a check (9 atoms, 1,539 k-points): 59 s on 4 vCPUs (Intel Xeon).", "Our DFT code, r²SCAN single point (9 atoms, 735 k-points): 32 s on 4 vCPUs (AMD EPYC).", "Together these used 12 vCPU-minutes."]}}